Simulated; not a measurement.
{"formula": "CaSnV2O8", "space_group": "C2/m", "property": "large polarons", "method": {"name": "r²SCAN, by Fröhlich's model and Feynman's solution of it, from the band masses, the Born charges and the vibrations at Γ", "program": "dft", "known_error": "In our tests on six simple semiconductors and halides, the electrons' coupling lay within 20% of the value that follows from measurements in five (listed by Devreese, arXiv:cond-mat/0004497) and was half of it in CuCl (whose measured phonon we took from memory), and holes, edges of d or f bands and compounds of Pb, Bi or Po weren't tested."}, "notes": ["Spin–orbit coupling is left out. Where an edge is made of the levels of Sn, other than s levels, it can change that carrier's mass severalfold, and the other values change with the mass.", "Masses are in electron masses, at the polar phonons' energy from each band edge, and α is the Fröhlich coupling. The model leaves out short-range forces, which can trap a carrier whatever its α.", "Here k is in the reciprocal vectors of the cell that is given.", "The remaining notes are on the crystal's structure and ground state.", "In our tests on thirteen oxides of pentavalent V, the gap in r²SCAN was from 13% narrower than the measured one to 30% wider, and more often wider."], "structure": {"cell": {"a": 8.543, "b": 5.712, "c": 6.95, "beta": 90}, "sites": [["Ca", "2a", 0, 0, 0], ["Sn", "2c", 0, 0, 0.5], ["V", "4i", 0.3629, 0, 0.7299], ["O", "4i", 0.2358, 0, 0.5437], ["O", "4i", 0.2708, 0, 0.936], ["O", "8j", 0.0236, 0.2418, 0.2816]], "relaxed_in": "r²SCAN", "starting_structure": "a calculated one from the Open Quantum Materials Database"}, "values": {"electron_frohlich_coupling": 4.39, "electron_polaron_binding_meV": 301, "electron_polaron_mass_m_e": 11, "hole_frohlich_coupling": 3.77, "hole_polaron_binding_meV": 257, "hole_polaron_mass_m_e": 6.1, "mean_longitudinal_polar_phonon_meV": 65}, "ground_state": {"method": "r²SCAN", "program": "dft", "energy_above_hull_meV_per_atom": 2, "magnetic_order": "none"}, "notes_on_the_results": {"notes": ["ε∞ is 3.55 and ε₀ is 8.63, and 1/ε∞ − 1/ε₀, as a mean over directions, is 0.164. The longitudinal polar modes that screen most lie between 33 and 123 meV. One mean stands for them only roughly.", "Electrons, at a point near k = (0, 0.62, 0): the conductivity mass is 2.9, and α uses ⟨√m⟩² = 3.1. Summed over the polar modes, α is 4.39, and with a mean phonon of 64 meV the length √(ħ/2mω) is 4.4 Å. The polaron is bound by 301 meV, and its mass is 11. With the band's anisotropy, the coupling adds to the polaron's mass, to first order, as α = 5.37 would in a round band. By direction and band, the masses run from about 1.4 to 11 or more, so one mass stands for them only roughly. So heavy a carrier, with so short a length, may really be a small polaron, which this model doesn't describe.", "Holes, at the zone-boundary point k = (0, 0, 0.5): the conductivity mass is 2.2, and α uses ⟨√m⟩² = 2.3. Summed over the polar modes, α is 3.77, and with a mean phonon of 64 meV the length √(ħ/2mω) is 5.1 Å. The polaron is bound by 257 meV, and its mass is 6.1. With the band's anisotropy, the coupling adds to the polaron's mass, to first order, as α = 4.54 would in a round band. By direction and band, the masses run from about 1.0 to 5.9 or more, so one mass stands for them only roughly. So heavy a carrier, with so short a length, may really be a small polaron, which this model doesn't describe.", "Each band within 0.12 eV of an edge is calculated out to 0.4 Å⁻¹ from it, and interpolated smoothly between the calculated directions. The conductivity mass is from the carriers' mean squared speed in those bands, by Boltzmann's weights. Their kT is set to two fifths of the phonons' energy, so that a parabolic band's current would be carried at that energy.", "For the coupling and the range of masses, a band is taken as a parabola in each direction, which understates α and the polaron's mass where it flattens further out. Where it doesn't reach the phonons' energy, the parabola is fitted where it comes nearest to that, and is rough. In the coupling, a split-off band counts by its Boltzmann factor at 300 K, or is left out if it's over 0.04 eV away and flat in some direction. A polaron's mass is the conductivity mass times the factor that Feynman's whole solution gives for the ellipsoid that best fits its band."]}, "run_times": {"this_property": ["r²SCAN DFPT Γ-point phonons, permittivity and Born charges with their ground state (12 atoms, 48 k-points, further k-points of its own for the field's response): 21 s on 16 vCPUs (AMD EPYC).", "r²SCAN single point with band energies, 2 runs (12 atoms, 48 k-points): 7 s (bands at 105 k-points) and 12 s (bands at 197 k-points) on 16 vCPUs (AMD EPYC).", "r²SCAN single point with band energies, 2 runs (12 atoms, 48 k-points): 10 s (bands at 1 k-point) and 12 s (bands at 6 k-points) on 4 vCPUs (AMD EPYC).", "r²SCAN single point with band energies (12 atoms, 48 k-points, bands at 197 k-points): 41 s on 4 vCPUs (Intel Xeon).", "Together these used 15 vCPU-minutes."]}}